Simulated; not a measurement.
{"what": "The passage of one Bi atom through monolayer 1H-TaS₂ with O in place of one S of the upper face.", "series": ["Metals through monolayer 1H-TaS₂ with O in place of one S of the upper face (the metal changes)", "Bi through openings in monolayer 1H-TaS₂ (the opening changes)", "Bi through sheets with O in place of one chalcogen of the upper face (the sheet changes)"], "method": "Plane-wave PAW DFT in our DFT code, with a smooth cutoff about 540 eV, Gaussian smearing of 0.1 eV, a dipole correction and a search for lower electronic states at each minimum and top. Structures, and every value that names no other method, are from rev-vdW-DF2 on a shifted 2×2 k-mesh, at its own lattice constant. The values of r²SCAN+rVV10, RPBE are single points at those structures, and not their own minima or saddles. RPBE has no dispersion. In our tests r²SCAN+rVV10 made cells of this sheet magnetic with no guest, which is probably false and makes that method's values noisy. Each value under energies includes the change that rev-vdW-DF2 gave on a shifted 4×4 k-mesh. The periodic cell is neutral, with one guest, and the sheet free-standing, with no substrate, metal film or field. Energies are static, with no zero-point or thermal terms, and with collinear spin and no spin–orbit coupling.", "search": "The learned potential PET-MAD-S 1.6 proposed the structures: it dropped the atom on up to ten spots of each face (or of one, where they're alike) and put it at 16 random places in the sheet, all within 2.5 Å of the defect's middle, and relaxed 13 ways through, of which 3 had their minima relaxed in DFT. The minima and tops given here were then relaxed in rev-vdW-DF2, with every atom free and the cell fixed, the tops by a climbing elastic band. The atom was also dropped into the widest channel in rev-vdW-DF2 itself. The path is the lowest over all those hops, which may be joined through copies by symmetry. Hops that looked far lower than the highest weren't climbed. No path was tried on which the atom stays behind in place of one of the sheet's, so a lower route may exist.", "lab_check": "The barriers are unchecked, as we found no measured one for a metal's passage through a known opening. Against related measurements, mostly on supported sheets or bulk crystals, r²SCAN+rVV10 missed two of our marks. Taking a top under the free atom's energy plus 0.3 eV as passable, it gave 4 of 5 reported outcomes (3 of them inferred with DFT's help), but not the only one that was blocked, Au at bilayer silica. For K on graphene it gave a binding 46% (0.46 eV) stronger, and a height just over 7% lower, than those on graphite, against marks of 25% and 7%. It met our marks on 6 bond lengths in graphene's holes (1.2% off on average; 4 are EXAFS fits of N-doped carbon powders) and on adatoms' sites and magnetism (5 of 6 right, but not Co's site).", "known_errors": "The search can miss a lower path or minimum. A second one, with other random starts and twice the effort, moved 5 of 58 random cases' barriers by over 0.1 eV: one down by 0.4 eV (53%), and four up by 8 to 14%. Another learned potential led DFT to a barrier over 0.1 eV lower in 2 of 27 (by 4 to 5%), and to such a deeper minimum in 1 of 28 (by 7% of its binding). Cells about twice as large moved 10 barriers by 0.05 eV on average (1.5% of their mean, but 45% of the smallest), and their binding energies by up to 7%, though the cases that depend most on the k-mesh weren't among them. In 4 cases VASP, on the same structures, differed by up to 0.02 eV in the barrier (at most 8%) and up to 0.13 eV in the binding energy (29% of that one).", "definitions": "A minimum counts if the guest has pulled none of the sheet's atoms from its place and lies within 3.3 Å of the defect's axis, or else only where no other was found. A landing is the lowest such one that an atom dropped from that side relaxed into, which can lie within the sheet, or at which the proposed paths stopped at over 2.1 Å from the middle on that side, if the way from there has the same top. A barrier is the path's top over that landing, so it leaves out the energy to get away again afterwards. The binding energy is the free atom's and the empty sheet's, less that of the deepest minimum that counts, which needn't lie on the path. A height is over the sheet's middle plane, as that lies about the atom. The solid metal is rhombohedral Bi.", "empty_sheet": {"cell": "Ta16O1S31", "unstrained_lattice_constant_A": 3.325, "faces_are_alike": false, "widest_straight_channel_radius_to_the_nuclei_A": 1.86, "cell_moment_muB": {"rev-vdW-DF2": 0.0, "r²SCAN+rVV10": 0.16, "RPBE": 0.0}, "work_function_of_the_upper_face_eV": 6.12, "about": "This is the lowest form that was found from starts near the plain cut. One whose atoms have hopped to other sites could be lower.", "largest_move_as_the_opening_relaxed_A": 0.2}, "free_atom_moment_muB": {"rev-vdW-DF2": 3.0, "r²SCAN+rVV10": 3.0, "RPBE": 3.0}, "energies": {"barrier_from_above_eV": {"rev-vdW-DF2": 4.88, "r²SCAN+rVV10": 5.22, "RPBE": 4.71}, "barrier_from_below_eV": {"rev-vdW-DF2": 4.96, "r²SCAN+rVV10": 5.26, "RPBE": 4.88}, "binding_energy_eV": {"rev-vdW-DF2": 2.34, "r²SCAN+rVV10": 1.75, "RPBE": 1.46}, "top_over_the_free_atom_eV": {"rev-vdW-DF2": 2.62, "r²SCAN+rVV10": 3.51, "RPBE": 3.42}, "deepest_minimum_over_the_solid_metal_eV": {"rev-vdW-DF2": 0.45}, "top_over_the_solid_metal_eV": {"rev-vdW-DF2": 5.4}, "deepest_minimum_over_an_adatom_on_the_perfect_sheet_eV": {"rev-vdW-DF2": 0.03, "r²SCAN+rVV10": -0.12, "RPBE": -0.02}, "top_over_an_adatom_on_the_perfect_sheet_eV": {"rev-vdW-DF2": 4.99, "r²SCAN+rVV10": 5.14, "RPBE": 4.86}}, "agreement": {"barrier_from_above": "The 3 functionals span 0.51 eV (10% of rev-vdW-DF2's value), and agree on the sign.", "binding_energy": "The 3 functionals span 0.88 eV (38% of rev-vdW-DF2's value), and agree on the sign.", "top_over_the_free_atom": "The 3 functionals span 0.89 eV (34% of rev-vdW-DF2's value), and agree on the sign."}, "rates": {"about": "log₁₀ of the passages a second of an atom at the upper landing, by Arrhenius's law with an assumed, and not calculated, attempt frequency of 10¹³ per second. It leaves out getting away on the far side, and the atom's leaving by easier ways.", "at_100_C": {"rev-vdW-DF2": -52.9, "r²SCAN+rVV10": -57.5, "RPBE": -50.6, "spread_in_decades": 6.9}, "at_400_C": {"rev-vdW-DF2": -23.5, "r²SCAN+rVV10": -26.1, "RPBE": -22.3, "spread_in_decades": 3.8}}, "landing_from_above": {"height_A": 2.9, "nearest_neighbours_A": {"O": [2.25], "S": [2.65, 2.67], "Ta": [3.0]}, "guest_hirshfeld_moment_muB": 0.0, "guest_bader_charge_e": 1.13, "largest_move_of_a_sheet_atom_A": 0.12, "cell_moment_muB": {"rev-vdW-DF2": 0.0, "r²SCAN+rVV10": 0.2, "RPBE": 0.0}, "work_function_of_the_upper_face_eV": 5.22}, "landing_from_below": {"height_A": -3.16, "nearest_neighbours_A": {"S": [2.61, 2.61, 2.65], "Ta": [3.14]}, "guest_hirshfeld_moment_muB": 0.0, "guest_bader_charge_e": 0.97, "largest_move_of_a_sheet_atom_A": 0.21, "cell_moment_muB": {"rev-vdW-DF2": 0.0, "r²SCAN+rVV10": 0.5, "RPBE": 0.0}, "work_function_of_the_upper_face_eV": 6.07}, "top_of_the_path": {"height_A": -1.22, "nearest_neighbours_A": {"S": [2.5, 2.71], "Ta": [2.94, 3.37]}, "guest_hirshfeld_moment_muB": 0.0, "guest_bader_charge_e": 0.9, "sheet_bonds_opened": ["O–Ta from 2.06 to 3.96 Å", "S–Ta from 2.51 to 3.95 Å", "S–Ta from 2.50 to 4.55 Å", "S–Ta from 2.49 to 5.36 Å", "S–Ta from 2.46 to 4.77 Å"], "sheet_bonds_made": ["S–Ta from 5.30 to 2.53 Å", "S–Ta from 4.06 to 2.43 Å"], "largest_move_of_a_sheet_atom_A": 2.75, "cell_moment_muB": {"rev-vdW-DF2": 0.0, "r²SCAN+rVV10": 0.04, "RPBE": 0.0}, "work_function_of_the_upper_face_eV": 5.68, "energy_of_bending_the_sheet_alone_eV": 5.77}, "lower_minimum_away_from_the_opening": {"under_the_deepest_that_counts_eV": 0.06, "height_A": 3.15, "from_the_axis_A": 3.86, "nearest_neighbours_A": {"S": [2.62, 2.62, 2.63], "Ta": [3.14]}}, "path": {"about": "From above to below, in rev-vdW-DF2, without the finer mesh. Energies count from the landing from above, and the images' include the smearing's entropy.", "steps": [{"minimum_eV": 0.0, "height_A": 2.9, "nearest_neighbours_A": {"O": [2.25], "S": [2.65, 2.67], "Ta": [3.0]}}, {"hop": "climbed", "top_eV": 4.47, "images_height_A": [2.9, 2.77, 2.38, 2.16, 1.65, 0.94, 0.31, -0.01, -0.3], "images_eV": [0.0, 0.7, 1.77, 2.84, 3.74, 4.36, 4.46, 4.42, 4.36], "images_cell_moment_muB": [0, 0, 0, 0, 0, 0, 0, 0, 0]}, {"minimum_eV": 4.37, "height_A": -0.3, "nearest_neighbours_A": {"S": [2.5, 2.7], "Ta": [2.86, 3.01, 3.07]}}, {"hop": "climbed", "top_eV": 4.91, "images_height_A": [-0.3, -0.38, -0.86, -1.22, -2.12, -2.83, -2.96], "images_eV": [4.36, 4.36, 4.67, 4.91, 4.22, 3.33, 3.22], "images_cell_moment_muB": [0, 0, 0, 0, 0, 0, 0]}, {"minimum_eV": 3.21, "height_A": -2.96, "nearest_neighbours_A": {"S": [2.54, 2.54, 2.69], "Ta": [3.33]}}, {"hop": "climbed", "top_eV": 3.72, "images_height_A": [-2.96, -3.0, -3.03, -3.06, -2.96, -2.94, -3.05, -3.13, -3.16], "images_eV": [3.22, 3.37, 3.71, 3.02, 2.81, 2.32, 2.14, 0.64, -0.07], "images_cell_moment_muB": [0, 0, 0, 0, 0, 0, 0, 0, 0]}, {"minimum_eV": -0.06, "height_A": -3.16, "nearest_neighbours_A": {"S": [2.61, 2.61, 2.65], "Ta": [3.14]}}, {"hop": "not climbed, as it looked far lower than the highest"}, {"minimum_eV": -0.07, "height_A": -3.16, "nearest_neighbours_A": {"S": [2.61, 2.61, 2.65], "Ta": [3.14]}}], "crosses_this_far_from_the_axis_A": 1.9, "higher_paths_tops_eV": [5.1, 5.4]}, "structures": {"about": "Cartesian positions in Å, from rev-vdW-DF2, of the guest and of 24 of the sheet's atoms about its way.", "cell": [[13.302, 0.0, 0.0], [-6.651, 11.52, 0.0], [0.0, 0.0, 17.0]], "empty": ["Ta -1.56 0.92 -0.04", "O 0.02 -0.03 0.97", "S 0.00 0.00 -1.77", "S -1.64 2.83 1.54", "S -1.69 2.88 -1.56", "Ta 1.69 -4.79 0.03", "Ta -0.03 -1.82 -0.04", "S 1.62 -2.82 1.55", "S 1.64 -2.88 -1.55", "Ta 1.55 0.95 -0.03", "S 3.25 0.01 1.54", "S 3.32 0.02 -1.54", "Ta 0.03 3.80 -0.02", "S 1.65 2.83 1.56", "S 1.69 2.87 -1.58", "Ta 3.33 -1.94 -0.01", "S -3.26 0.00 1.53", "S -3.33 0.02 -1.54", "Ta -1.70 -4.79 0.02", "S 0.00 -5.74 1.58", "S 0.00 -5.76 -1.51", "Ta -3.29 -1.94 -0.02", "S -1.62 -2.84 1.56", "S -1.64 -2.90 -1.58"], "landing_from_above": ["Bi -0.02 -1.28 2.84", "Ta -1.63 0.93 -0.08", "O 0.00 0.06 1.03", "S 0.00 -0.01 -1.72", "S -1.63 2.81 1.55", "S -1.67 2.88 -1.59", "Ta 1.63 -4.82 0.02", "Ta 0.01 -1.86 -0.10", "S 1.72 -2.86 1.57", "S 1.66 -2.91 -1.56", "Ta 1.63 0.92 -0.07", "S 3.25 0.01 1.57", "S 3.33 0.02 -1.59", "Ta -0.02 3.85 -0.02", "S 1.63 2.83 1.52", "S 1.68 2.89 -1.56", "Ta 3.31 -1.88 -0.02", "S -3.24 0.01 1.57", "S -3.33 0.02 -1.59", "Ta -1.63 -4.85 0.02", "S 0.00 -5.77 1.62", "S 0.00 -5.77 -1.56", "Ta -3.36 -1.87 -0.02", "S -1.72 -2.86 1.55", "S -1.67 -2.90 -1.53"], "landing_from_below": ["Bi -1.77 1.02 -3.27", "Ta -1.57 0.91 -0.14", "O -0.02 0.01 0.88", "S 0.17 -0.10 -1.86", "S -1.63 2.79 1.47", "S -1.68 3.02 -1.59", "Ta 1.67 -4.82 0.05", "Ta -0.03 -1.84 -0.05", "S 1.61 -2.82 1.55", "S 1.65 -2.92 -1.54", "Ta 1.58 0.94 -0.05", "S 3.25 0.02 1.55", "S 3.35 0.03 -1.54", "Ta 0.05 3.83 -0.01", "S 1.64 2.81 1.56", "S 1.71 2.88 -1.57", "Ta 3.30 -1.91 0.00", "S -3.23 0.02 1.47", "S -3.45 -0.05 -1.58", "Ta -1.70 -4.81 0.04", "S -0.02 -5.73 1.61", "S -0.02 -5.76 -1.50", "Ta -3.29 -1.97 -0.01", "S -1.62 -2.82 1.56", "S -1.64 -2.93 -1.57"], "top_of_the_path": ["Bi 0.55 -2.31 -1.85", "Ta -1.68 1.01 0.08", "O 0.08 0.33 0.59", "S -0.97 -0.10 -2.23", "S -1.53 2.89 1.69", "S -1.59 2.88 -1.42", "Ta 1.92 -4.91 -0.21", "Ta -2.35 -1.98 -1.52", "S 1.48 -2.68 0.83", "S 2.81 -3.36 -2.05", "Ta 1.82 1.02 0.34", "S 3.37 -0.09 1.73", "S 3.29 0.04 -1.42", "Ta 0.08 3.86 0.14", "S 1.76 2.94 1.77", "S 1.69 2.76 -1.38", "Ta 3.60 -1.98 -0.08", "S -3.20 0.35 2.04", "S -3.59 0.07 -1.13", "Ta -1.62 -4.93 -0.48", "S 0.04 -5.50 1.30", "S 0.23 -5.90 -1.75", "Ta -3.73 -1.59 0.87", "S -1.63 -2.71 0.67", "S -1.78 -3.80 -2.87"]}, "run_times": ["relaxation with rev-vdW-DF2 in our DFT code (3 atoms): 9 s on 8 vCPUs (AMD EPYC).", "starting structures, relaxed by the learned potential PET-MAD-S 1.6 (48 atoms): 43 s on 4 vCPUs (AMD EPYC).", "rev-vdW-DF2 relaxations in our DFT code, with searches for lower electronic states, 18 runs (48 to 49 atoms): 152 to 2,518 s each on 16 vCPUs (AMD EPYC, Intel Xeon).", "a search for resting places and paths, by the learned potential PET-MAD-S 1.6 (49 atoms): 2,722 s on 8 vCPUs (AMD EPYC).", "rev-vdW-DF2 climbing elastic band in our DFT code, with a search for lower electronic states at its top, 6 runs (49 atoms): 599 to 3,706 s each on 16 vCPUs (AMD EPYC, Intel Xeon).", "single points in our DFT code, with searches for lower electronic states, by rev-vdW-DF2, r²SCAN+rVV10, RPBE, 5 runs (1 to 49 atoms): 259 to 6,355 s each on 16 vCPUs (AMD EPYC, Intel Xeon).", "single points in our DFT code, with searches for lower electronic states, by rev-vdW-DF2 (48 atoms): 205 s on 16 vCPUs (AMD EPYC).", "rev-vdW-DF2 relaxation of the solid metal in our DFT code (2 atoms): 27 s on 8 vCPUs (AMD EPYC)."]}